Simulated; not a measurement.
{"material": "amorphous Si₄₀Ge₇Te₅₃", "family": "infrared chalcogenide glasses", "design": {"base": "Te", "second": "Ge", "second_percent": 7, "third": "Si", "third_percent": 40, "fourth": null, "fourth_percent": 0}, "nominal_atomic_percent": {"Ge": 7.0, "Si": 40.0, "Te": 53.0}, "method": "One cell of this glass, which learned potentials quenched from the melt and DFT then relaxed. One cell's values scatter about the glass's. The melts were cooled under a load, which was chosen to bring six trial glasses near their measured densities. So fast a quench leaves more disorder than a real glass has, and the composition may really crystallise or unmix. VASP then calculated the cells in r²SCAN+rVV10 at one k-point, without spin. A cell counts as relaxed if no force is over 0.15 eV/Å. A learned potential proposes how the ions follow a strain or a field, and directions in which it slides are pinned. That can leave one cell's modulus a fifth too high. The moduli are Voigt's averages, an upper bound. Neighbours are counted within 0.4 Å of the sum of their covalent radii but not across four-membered rings, and their means are over the atoms. The mean bond length averages each kind of bond's median. The formation energy is from the elements' crystals and molecules, whose runs had their own cutoff and k-meshes, with no correction. The electrons' responses are plain r²SCAN's. The spectrum is of independent electrons on a finer mesh, with the empty bands raised by HSE06's shift. Tauc's line is fitted where α is 100,000 to 400,000 per cm. The index is at 1550 nm, from that spectrum alone. The index leaves out the defects' absorption, below the Tauc gap or under 0.25 eV in r²SCAN. A nearly gapless cell's index can be a fifth from the others'.", "check_against_measurements": {"summary": "Against measurements on chalcogenide films and glasses, this method's mean error, and its root-mean-square error in a change, were: density 3% low and 4% (32 cases, and 1 with no value); Young's modulus 14% low and 20% (32 cases); index 7% high and 11% (18 cases); dielectric constant κ 4% high and 24% (8 cases, and 2 with no value); Tauc gap 22% low and 29% (27 cases). Over amorphous materials of all sorts, they were 1% high and 2% for 50 bond lengths, and 1% high and 13% for 53 coordination numbers. Between like materials the Tauc gap did no better than predicting no change. There were too few cases to judge dielectric constant κ. No formation energy or thermal conductivity was compared.", "properties": {"density": {"bar": "met", "least_change_taken_as_resolved": "10%"}, "Young's modulus": {"bar": "missed, with an error in a change of 20%, against a bar of 13% and 44% for predicting no change", "least_change_taken_as_resolved": "22%"}, "refractive index": {"bar": "missed, with an error in a change of 11%, against a bar of 3.5% and 22% for predicting no change", "least_change_taken_as_resolved": "13%"}, "mean bond length": {"bar": "missed, with an error in a change of 2.7% among films, against a bar of 2% and 22% for predicting no change", "least_change_taken_as_resolved": "4%"}, "mean coordination number": {"bar": "missed, with an error in a change of 13% (15% among films), against a bar of 10% and 69% for predicting no change", "least_change_taken_as_resolved": "17%"}}, "failed": {"Tauc gap, between like materials": "an error in a change of 29%, against a bar of 9% and 24% for predicting no change"}}, "atoms_in_the_cell": {"Ge": 7, "Si": 40, "Te": 53}, "density_g_per_cm3": 4.328, "youngs_modulus_gpa": 25.707, "mean_coordination": 2.92, "mean_bond_length_angstrom": 2.508, "formation_energy_ev_per_atom": 0.045, "refractive_index": 3.193, "tauc_gap_ev": 1.13, "bulk_modulus_gpa": 17.972, "shear_modulus_gpa": 10.188, "hse06_gap_between_levels_at_gamma_ev": 0.257, "failures": ["It gave no response to a field. Its gap in r²SCAN is under 0.25 eV, which is too narrow for a finite field."], "structure_from_the_learned_potential": {"cubic_cell_side_angstrom": 14.772, "positions_angstrom": {"Ge": [[8.96, 2.406, 14.473], [5.596, 4.114, 0.226], [8.353, 10.873, 10.822], [1.594, 6.295, 3.091], [4.549, 5.303, 13.144], [9.114, 13.88, 12.665], [12.274, 10.479, 5.84]], "Si": [[4.58, 9.381, 12.497], [4.711, 10.234, 3.758], [11.613, 14.093, 4.776], [0.192, 0.929, 5.345], [10.347, 6.163, 5.164], [13.67, 10.676, 11.43], [3.943, 10.069, 8.576], [2.058, 3.529, 0.627], [5.448, 9.358, 5.862], [4.982, 8.762, 10.237], [7.337, 8.777, 10.219], [3.309, 13.726, 4.732], [6.373, 1.269, 11.507], [9.082, 4.826, 6.61], [2.184, 9.328, 12.744], [7.269, 7.849, 6.221], [11.208, 12.646, 12.41], [0.309, 2.022, 8.727], [6.121, 7.85, 0.815], [5.828, 11.957, 2.601], [7.605, 7.197, 11.991], [13.814, 11.033, 13.759], [5.603, 7.441, 13.338], [1.773, 1.535, 6.913], [4.234, 8.398, 2.3], [10.141, 2.779, 3.582], [0.618, 4.575, 6.315], [0.963, 9.745, 10.689], [1.896, 8.203, 1.658], [10.326, 10.453, 12.162], [5.246, 4.721, 10.949], [1.518, 7.498, 14.207], [0.097, 2.149, 12.502], [13.341, 14.32, 6.382], [2.266, 5.249, 13.767], [13.382, 9.28, 0.483], [9.622, 9.223, 14.095], [7.492, 9.737, 0.317], [6.022, 10.994, 13.677], [7.185, 12.429, 12.188]], "Te": [[9.279, 14.614, 0.323], [9.606, 11.27, 6.603], [11.056, 9.154, 1.411], [0.434, 4.628, 12.157], [1.279, 1.297, 14.527], [14.082, 12.033, 7.088], [2.371, 11.649, 9.72], [1.304, 0.857, 10.722], [5.685, 14.089, 3.929], [5.764, 11.361, 7.4], [5.837, 1.657, 13.957], [11.675, 3.374, 14.529], [11.892, 9.017, 10.782], [13.8, 7.108, 14.107], [11.855, 1.013, 2.892], [12.416, 12.964, 14.612], [12.724, 1.105, 8.313], [0.244, 4.572, 8.838], [3.445, 14.465, 7.179], [8.786, 8.396, 8.182], [8.213, 11.269, 2.236], [0.391, 8.117, 8.971], [11.154, 5.062, 3.049], [7.715, 4.923, 10.907], [2.578, 11.322, 4.543], [9.177, 12.582, 9.032], [12.37, 1.799, 12.362], [12.943, 12.963, 10.6], [6.637, 5.405, 6.53], [0.254, 6.86, 5.269], [1.532, 0.173, 3.356], [4.954, 2.519, 9.799], [4.154, 6.262, 3.703], [7.273, 5.67, 1.57], [4.067, 2.981, 2.023], [8.87, 1.168, 11.046], [1.53, 11.482, 13.946], [13.692, 3.102, 5.154], [8.049, 2.419, 2.327], [4.698, 12.514, 0.423], [2.928, 3.61, 6.049], [12.021, 11.94, 3.603], [8.998, 8.16, 4.386], [9.621, 2.45, 6.034], [0.053, 9.759, 2.509], [9.261, 13.926, 5.663], [9.717, 6.869, 13.27], [0.245, 4.29, 2.139], [3.284, 8.388, 6.804], [3.832, 6.473, 9.83], [12.146, 6.485, 6.928], [10.474, 5.096, 8.717], [5.328, 13.763, 11.117]]}}, "structure_relaxed_by_dft": {"cubic_cell_side_angstrom": 14.768, "positions_angstrom": {"Ge": [[8.913, 2.38, 14.417], [5.552, 4.093, 0.287], [8.337, 10.868, 10.812], [1.614, 6.375, 3.149], [4.499, 5.284, 13.211], [9.03, 13.815, 12.68], [12.486, 10.543, 6.052]], "Si": [[4.552, 9.36, 12.499], [4.774, 10.194, 3.783], [11.684, 14.051, 4.726], [0.284, 0.966, 5.275], [10.368, 6.066, 5.173], [13.664, 10.713, 11.405], [3.962, 10.038, 8.594], [1.964, 3.532, 0.67], [5.511, 9.318, 5.872], [4.975, 8.734, 10.254], [7.328, 8.765, 10.248], [3.348, 13.686, 4.695], [6.307, 1.255, 11.526], [9.093, 4.72, 6.605], [2.163, 9.317, 12.731], [7.341, 7.821, 6.266], [11.123, 12.6, 12.417], [0.444, 2.123, 8.67], [6.137, 7.847, 0.843], [5.866, 11.912, 2.619], [7.56, 7.198, 12.034], [13.815, 11.13, 13.701], [5.555, 7.429, 13.38], [1.858, 1.607, 6.846], [4.267, 8.402, 2.3], [10.115, 2.681, 3.553], [0.682, 4.701, 6.316], [0.962, 9.772, 10.683], [1.941, 8.218, 1.647], [10.302, 10.405, 12.182], [5.177, 4.731, 11.001], [1.508, 7.511, 14.208], [0.046, 2.139, 12.447], [13.394, 14.437, 6.312], [2.203, 5.249, 13.793], [13.401, 9.401, 0.44], [9.603, 9.207, 14.1], [7.488, 9.725, 0.317], [5.992, 10.953, 13.668], [7.112, 12.386, 12.174]], "Te": [[9.177, 14.582, 0.334], [9.667, 11.214, 6.657], [11.071, 9.248, 1.395], [0.34, 4.627, 12.207], [1.105, 1.316, 14.559], [14.204, 12.274, 7.247], [2.416, 11.651, 9.757], [1.251, 0.837, 10.655], [5.719, 14.069, 3.926], [5.811, 11.308, 7.431], [5.706, 1.652, 13.956], [11.636, 3.252, 14.49], [11.936, 8.926, 10.916], [13.778, 7.138, 14.224], [11.893, 0.979, 2.837], [12.429, 13.059, 14.552], [12.788, 1.476, 8.04], [0.367, 4.667, 8.844], [3.479, 14.504, 7.121], [8.836, 8.353, 8.261], [8.258, 11.246, 2.214], [0.382, 8.275, 8.84], [11.116, 4.976, 3.035], [7.643, 4.97, 10.849], [2.658, 11.272, 4.668], [9.072, 12.634, 9.009], [12.321, 1.827, 12.205], [12.689, 12.866, 10.439], [6.67, 5.386, 6.583], [0.2, 6.972, 5.266], [1.507, 0.043, 3.299], [4.926, 2.526, 9.809], [4.171, 6.27, 3.715], [7.238, 5.666, 1.623], [3.975, 2.926, 2.033], [8.803, 1.111, 11.064], [1.546, 11.523, 13.883], [13.747, 3.169, 5.104], [8.018, 2.347, 2.318], [4.69, 12.461, 0.461], [2.981, 3.707, 5.987], [12.262, 11.848, 3.727], [9.058, 8.087, 4.399], [9.499, 2.322, 5.99], [0.177, 9.886, 2.419], [9.278, 13.725, 5.404], [9.67, 6.825, 13.311], [0.148, 4.392, 2.229], [3.315, 8.365, 6.789], [3.773, 6.484, 9.861], [12.163, 6.368, 6.969], [10.511, 4.937, 8.724], [5.263, 13.743, 11.109]]}}, "run_times": ["melt and quench on a learned NEP in LAMMPS, and an anneal on PET-MAD-S 1.6, 6 runs (100 atoms): 1,051 to 1,115 s each on 4 vCPUs (AMD EPYC).", "r²SCAN+rVV10 relaxation in VASP, 6 runs (100 atoms): 494 to 1,816 s each on 16 vCPUs (AMD EPYC, Intel Xeon).", "r²SCAN response to a field in VASP, 2 runs (100 atoms): 2,548 to 2,716 s each on 16 vCPUs (AMD EPYC).", "r²SCAN+rVV10 force constants in VASP, 2 runs (100 atoms): 511 to 1,283 s each on 16 vCPUs (AMD EPYC, Intel Xeon).", "r²SCAN+rVV10 elastic constants in VASP, 6 runs (100 atoms): 749 to 2,393 s each on 16 vCPUs (AMD EPYC, Intel Xeon).", "HSE06 levels in VASP, 4 runs (100 atoms): 180 to 1,010 s each on 16 vCPUs (AMD EPYC, Intel Xeon).", "r²SCAN optical spectrum in VASP, 4 runs (100 atoms): 507 to 895 s each on 16 vCPUs (AMD EPYC, Intel Xeon).", "r²SCAN response to a field in VASP, with no result, 2 runs: 141 to 190 s each on 16 vCPUs (AMD EPYC, Intel Xeon)."]}